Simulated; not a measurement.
{"formula": "Y3AsSe2", "space_group": "P-3m1", "property": "plasma frequency and Fermi velocity", "method": {"name": "r²SCAN", "program": "The DFT code and BoltzTraP2 26.3.1", "known_error": "In our tests on 28 metals, its plasma frequencies missed the measured ones by 13% in the median and were mostly too high, most of all in the magnets Fe and FeSn, at 1.7 and 2.6 times the measured."}, "notes": ["BoltzTraP2 interpolated the bands from 8394 irreducible k-points. The sums over the Fermi surface are at 300 K, without spin–orbit coupling. The plasma frequency is Drude's, unscreened. All electrons are taken to have one mean free path λ, which isn't calculated. Correlations that make electrons heavier are left out."], "caution": "The crystal's structure or ground state is in some doubt; see the notes after the results.", "values": {"plasma_frequency_eV": 5.39, "rms_fermi_velocity_1e5_m_per_s": 8.2, "resistivity_times_mean_free_path_1e-16_ohm_m2": 14.4, "lowest_plasma_frequency_eV": 5.32, "highest_plasma_frequency_eV": 5.42, "resistivity_times_mean_free_path_along_best_axis_1e-16_ohm_m2": 14.2, "resistivity_times_mean_free_path_along_worst_axis_1e-16_ohm_m2": 14.7}, "structure": {"cell": {"a": 4.089, "c": 10.025}, "sites": [["Y", "1a", 0, 0, 0], ["Y", "2d", "1/3", "2/3", 0.3407], ["As", "1b", 0, 0, 0.5], ["Se", "2d", "1/3", "2/3", 0.834]], "relaxed_in": "r²SCAN", "starting_structure": "a calculated one from the Open Quantum Materials Database"}, "ground_state": {"method": "r²SCAN", "program": "dft", "energy_above_hull_meV_per_atom": 14, "magnetic_order": "none"}, "notes_on_the_results": {"notes": ["The plasma frequency is 5.42 eV in the ab plane and 5.32 along c, with a root mean square of 5.39. On their own k-mesh, these sums have 0.40 states per eV and atom at the Fermi level.", "The resistivity times λ is 14.2 × 10⁻¹⁶ Ω m² in the ab plane and 14.7 along c, with a harmonic mean of 14.4.", "The remaining notes are on the crystal's structure and ground state.", "The crystal lies 14 meV per atom above another structure of this formula, one from Alexandria in space group Immm."]}, "run_times": {"this_property": ["r²SCAN single point with band energies, 2 runs (6 atoms, 400 k-points): 17 s (bands at 69 k-points) and 19 s (bands at 183 k-points) on 4 vCPUs (AMD EPYC).", "r²SCAN single point with band energies, 11 runs (6 atoms, 400 k-points): from 7 s (bands at 362 k-points) to 28 s (bands at 2,719 k-points) on 16 vCPUs (AMD EPYC), summing to 2.7 min.", "BoltzTraP2, band interpolation and Boltzmann transport, 5 runs (6 atoms, 4 bands): from 7 s (69 irreducible k-points) to 47 s (2,719 irreducible k-points) on 4 vCPUs (AMD EPYC), summing to 84 s.", "BoltzTraP2, band interpolation and Boltzmann transport (6 atoms, 4 bands, 8,394 irreducible k-points): 5.5 min on 32 vCPUs (AMD EPYC).", "Together these used 3.8 vCPU-hours."]}}